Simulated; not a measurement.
{"formula": "CrO2F2", "space_group": "P2_1/c", "property": "refractive index and optical absorption", "method": {"name": "r²SCAN+rVV10 by independent particles, moved to HSE06's gap, without excitons, local fields, phonons or spin–orbit coupling", "program": "dft", "known_error": "In our tests on 54 crystals with direct gaps over 1.2 eV, it missed the refractive index measured below the gap by 3% on average, while Abbe numbers were about a quarter too high, and absorption near the edge was often only half the measured."}, "notes": ["Local fields would lower the index and the absorption most for light polarised perpendicular to its layers. In our tests on four layered semiconductors, that index less the one within the layers was 0.2 to 0.6 too high, so a large birefringence may be half the real one, and a small one many times too small or of the wrong sign.", "The chromate ion also absorbs light below this gap, by an excitation within the ion, so the gap is no edge of absorption. The onsets and the Abbe number are then too high, and the index too low.", "The onsets share the error of HSE06's gap. We have no test on chromates, and in our tests on 35 oxides of other early transition metals with wide gaps, HSE06 lay 1.0 eV above the measured edge of absorption on average.", "Coordinates of k are in the reciprocal axes of the conventional cell.", "The remaining notes are on the crystal's structure and ground state.", "In a chromate or an alkali metal's vanadate, the gap in r²SCAN+rVV10 can be too wide, as four were by 15 to 23% in our tests."], "caution": "The crystal's structure or ground state is in some doubt; see the notes after the results.", "values": {"refractive_index_at_long_wavelengths": 2.0, "electronic_permittivity": 4.01, "refractive_index_at_589_nm": 2.08, "refractive_index_at_589_nm_by_polarisation": {"at 30° from c": 1.92, "at 26° from a": 2.06, "along b": 2.23}, "birefringence_at_long_wavelengths": 0.271, "birefringence_at_589_nm": 0.308, "abbe_number": 19, "onset_of_direct_absorption_at_1_per_μm_eV": 4.25, "onset_above_band_gap_eV": 0.03, "onset_of_direct_absorption_at_10_per_μm_eV": 4.4, "direct_absorption_at_589_nm_per_μm": 0, "efficiency_of_an_ideal_solar_cell_0.5_μm_thick_by_direct_absorption_percent": 0.0}, "structure": {"cell": {"a": 5.717, "b": 4.853, "c": 8.823, "beta": 93.06}, "sites": [["Cr", "4e", 0.1924, 0.0574, 0.3749], ["O", "4e", 0.3049, 0.1755, 0.9409], ["O", "4e", 0.3969, 0.6126, 0.8133], ["F", "4e", 0.0456, 0.1759, 0.2056], ["F", "4e", 0.1527, 0.6398, 0.0474]], "relaxed_in": "r²SCAN+rVV10", "starting_structure": "a measured one from the Crystallography Open Database"}, "ground_state": {"method": "r²SCAN+rVV10", "program": "dft", "energy_above_hull_meV_per_atom": 115, "magnetic_order": "none"}, "notes_on_the_results": {"notes": ["Every transition is moved up by 1.35 eV, which makes the least direct gap 4.22 eV, as in HSE06. That is also its band gap.", "The transition across r²SCAN+rVV10's least direct gap, at a point near k = (0.4, 0.2, 0.3), is weak: its Kane energy 2|p|²/m is 0.01 eV, as a mean over polarisations. The first transition at that point whose mean Kane energy is 1 eV or more lies 2.60 eV higher.", "Some polarisation reaches 1 per μm at 4.22 eV, and at 4.32 eV all of them do, a spread of 0.10 eV.", "Up to 11 eV, the mean ε₂, smoothed, has 5 peaks, of which the lowest in energy and the most prominent are 4.7 at 4.6 eV, 6.8 at 5.7 eV, 5.3 at 6.6 eV and 5.4 at 9.5 eV.", "The remaining notes are on the crystal's structure and ground state.", "Started from a learned potential's guess instead, DFT relaxes the crystal into another form, with space group P2_1/c and 13.88 Å³ per atom, which is 10 meV per atom lower, and which the energy above the hull doesn't count."]}, "run_times": {"this_property": ["HSE06 single point with band energies (20 atoms, 48 k-points, bands at 3 k-points): 2.0 min on 16 vCPUs (AMD EPYC).", "r²SCAN+rVV10 single point with independent-particle optics (20 atoms, 72 k-points, 76 empty bands): 6.5 min on 4 vCPUs (Intel Xeon).", "r²SCAN+rVV10 single point with independent-particle optics (20 atoms, 72 k-points, 1 k-point for the optics, 51 empty bands): 18 s on 16 vCPUs (AMD EPYC).", "Together these used 63 vCPU-minutes."]}}